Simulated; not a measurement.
{"formula": "CaMgSi2O6", "space_group": "C2/c", "property": "relaxed structure and formation energy", "method": {"name": "r²SCAN", "program": "dft", "known_error": "On oxides and halides in our tests, it missed measured formation enthalpies by 0.07 eV per atom and volumes by 1% on average. Its competing phases and elements may have used any of our builds. Put on one zero, their energies agreed within 0.13 meV per atom in nine of ten, but about one magnetic run in fifty ended in another state."}, "notes": ["A learned potential took the relaxation's first steps, and DFT finished it. No distortion of lower symmetry was looked for, except any that an order of spins or orbitals brings, so the crystal may be unstable against one.", "The hull is built from a list of measured and predicted phases of these elements, in the same method. Most of those were relaxed by a learned potential and then loosely by DFT, which in a few left the potential's cell as it was.", "A label such as O1 counts that element's sites, in the structure's order.", "The formation energy is relative to fcc Ca, hcp Mg, diamond Si and O₂ molecules.", "The gap in r²SCAN is typically 20 to 30% too narrow, by our tests."], "values": {"formation_energy_eV_per_atom": -3.194, "energy_above_hull_meV_per_atom": 0, "cohesive_energy_eV_per_atom": 6.21, "band_gap_eV": 5.96, "gap_is_direct": true, "least_direct_gap_eV": 5.96, "density_g_per_cm3": 3.27, "volume_Å3_per_atom": 10.99, "magnetic_order": "none", "dimensions_of_bonding": 3, "is_polar": false, "nearest_neighbours_Å": {"Si–O": 1.59, "Mg–O": 2.05, "Ca–O": 2.34}, "neighbours": {"Ca": "8 O at 2.34 to 2.74 Å", "Mg": "6 O (2 at 2.05, 2 at 2.06 and 2 at 2.12 Å) [MgO₆ octahedron, angles 82 to 94°]", "Si": "4 O at 1.59 to 1.69 Å [SiO₄ tetrahedron, angles 104 to 118°]", "O1": "1 Si at 1.60 Å, 2 Mg at 2.06 and 2.12 Å and 1 Ca at 2.35 Å", "O2": "1 Si at 1.59 Å, 1 Mg at 2.05 Å and 1 Ca at 2.34 Å", "O3": "2 Si at 1.67 and 1.69 Å (136° apart) and 2 Ca at 2.56 and 2.74 Å"}, "shortest_distances_of_other_pairs_Å": {"Ca–Si": 3.09, "Mg–Mg": 3.09, "Si–Si": 3.11, "Mg–Si": 3.21, "Ca–Mg": 3.22}, "lowest_mixture_of_other_formulas": [{"formula": "Ca3Mg5Si8O24", "space_group": "P1", "share_of_atoms": 0.8, "formation_energy_eV_per_atom": -3.154, "structure_is_from": "the Materials Project"}, {"formula": "CaSiO3", "space_group": "P-1", "share_of_atoms": 0.2, "formation_energy_eV_per_atom": -3.277, "structure_is_from": "the Materials Project"}], "energy_above_that_mixture_meV_per_atom": -16}, "measured": ["Measured at an unlisted temperature: a = 9.740 Å, b = 8.917 Å, c = 5.250 Å and β = 105.87° (Thompson and Downs, American Mineralogist, 2007; COD 1000007). The relaxed volume is 0.2% larger. In the measured cell, the relaxed fractional coordinates put every atom within 0.02 Å of its measured place.", "The measured enthalpy of formation is −3.318 eV per atom, at 298 K, taken here to be of the form with space group C2/c (assessed by Robie and Hemingway, U.S. Geological Survey Bulletin 2131, 1995).", "The measured bulk modulus is 114.6 GPa, at room temperature, by Brillouin scattering, on a single crystal (quoted by Fan et al., American Mineralogist, 2020).", "The measured isotropic shear modulus is 72.7 GPa, at room temperature, by Brillouin scattering, on a single crystal (quoted by Fan et al., American Mineralogist, 2020).", "The measured Debye temperature is 668 K, from the elastic constants, on a single crystal (assessed by Robie, USGS Open-File Report 88-663, 1988).", "The measured melting point is 1665 K (quoted by Finger and Ohashi, American Mineralogist, 1976).", "The measured heat capacity is 16.68 J/(K·mol of atoms), at 298 K (assessed by Robie and Hemingway, U.S. Geological Survey Bulletin 2131, 1995).", "The measured standard entropy is 14.27 J/(K·mol of atoms), at 298 K (assessed by Robie and Hemingway, U.S. Geological Survey Bulletin 2131, 1995).", "The measured mean linear thermal expansion is 11.1 × 10⁻⁶/K, a mean over that range, from 297 to 1,273 K, by x-ray diffraction, on a natural single crystal (Cameron et al., American Mineralogist, 1973).", "The measured static permittivity is 7.31, along b, by capacitance measurement, on a single crystal (Shannon et al., Physics and Chemistry of Minerals, 1992). In this crystal's measurements, a, b and c should be those of about 9.74, 8.92 and 5.25 Å. They haven't been renamed to suit the calculated cell, which may name its axes otherwise, as may the papers.", "The measured quadrupole coupling of its Mg atoms is 2.1 MHz, for ²⁵Mg, by magic-angle-spinning NMR, on a powder (Sen et al., The Journal of Physical Chemistry B, 2023).", "The measured isotropic chemical shift of its Mg atoms is 8.4 ppm, relative to aqueous MgCl₂, by magic-angle-spinning NMR, on a powder (Sen et al., The Journal of Physical Chemistry B, 2023).", "The measured isotropic chemical shift of its O atoms is 73 ppm, relative to liquid water, as a mean over sites at 86, 64 and 69 ppm, by dynamic-angle spinning NMR, on a powder (Mueller et al., The Journal of Physical Chemistry, 1992).", "The measured isotropic chemical shift of its Si atoms is −85 ppm, relative to tetramethylsilane, by magic-angle-spinning NMR, on a synthetic sample (Smith et al., American Mineralogist, 1983).", "The measured asymmetry of the field gradient of its Mg atoms is 0.75, by magic-angle-spinning NMR, on a powder (Sen et al., The Journal of Physical Chemistry B, 2023).", "The measured first step of the 4f–5d absorption, at the band's low-energy edge, of dilute Eu²⁺ in this crystal is 2.97 eV (assessed by Dorenbos, Journal of Materials Chemistry C, 2023).", "The measured Stokes shift of dilute Eu²⁺ in this crystal is 0.2 eV (assessed by Dorenbos, Journal of Materials Chemistry C, 2023).", "The measured 5d–4f emission of dilute Eu²⁺ in this crystal is 2.77 eV, from the absorption and Stokes shift (assessed by Dorenbos, Journal of Materials Chemistry C, 2023).", "A measured enthalpy of formation is usually for about 298 K, and from the elements in their standard states. It includes zero-point motion and the heat that the compound and its elements take up from 0 K, which a calculated formation energy leaves out.", "Measured: density 3.2 g/cm³ (diopside, specific gravity).", "Measured: density 3.31 g/cm³ (diopside, single crystal, 298 K).", "Measured: density 3.277 g/cm³ (diopside, single crystal, 298 K, X-ray density).", "Measured: formation enthalpy -3206.2 kJ/mol, or -3.323 eV/atom (diopside, 298 K).", "Measured: formation enthalpy -3210.8 kJ/mol (diopside, 298.15 K).", "Measured: formation enthalpy -3202 kJ/mol, or -3.319 eV/atom (powder, 298.15 K, mean of solution-calorimetry and phase-equilibrium determinations).", "Measured: volume 10.98 Å³/atom (diffraction).", "Measured: volume 10.96 Å³/atom (297 K, diffraction).", "Measured: volume 10.93 Å³/atom (10 K, diffraction)."], "structure": {"cell": {"a": 9.759, "b": 8.907, "c": 5.26, "beta": 105.98}, "sites": [["Ca", "4e", 0, 0.1993, 0.25], ["Mg", "4e", 0, 0.5913, 0.25], ["Si", "8f", 0.2136, 0.0935, 0.7691], ["O", "8f", 0.1157, 0.4123, 0.1425], ["O", "8f", 0.1382, 0.2505, 0.6798], ["O", "8f", 0.1494, 0.0174, 0.0028]], "relaxed_in": "r²SCAN", "before_relaxation": {"source": "a measured one from the Crystallography Open Database", "space_group": "C2/c", "cell": {"a": 9.74, "b": 8.917, "c": 5.25, "beta": 105.87}, "sites": [["Ca", "4e", 0, 0.1985, 0.25], ["Mg", "4e", 0, 0.5919, 0.25], ["Si", "8f", 0.2138, 0.0932, 0.7706], ["O", "8f", 0.1155, 0.4131, 0.1419], ["O", "8f", 0.1391, 0.2502, 0.6822], ["O", "8f", 0.1493, 0.0174, 0.0046]]}}, "notes_on_the_results": {"notes": ["Through its 8 O, Ca shares edges with 2 Ca, 3 Mg and 4 Si, and corners with 4 Si. Through its 6 O, Mg shares edges with 3 Ca and 2 Mg, and corners with 6 Si. Through its 4 O, Si shares edges with 2 Ca, and corners with 2 Ca, 3 Mg and 2 Si (Si–O–Si 136°).", "Learned potentials relaxed some other structures of this formula and put them higher, and DFT didn't calculate them, so one may still be lower. Of those with another symmetry than this one, the nearest is in space group P2_1/c, and is estimated to lie about 90 meV per atom higher.", "The relaxed crystal is itself among the listed phases, one from the Materials Project, and the Materials Project or the COD lists a sample in its space group.", "No moments survive from a start with parallel spins.", "The band gap is direct, at Γ."]}, "run_times": {"relaxation_and_ground_state": ["r²SCAN single point, 2 runs (20 atoms): 13 s (45 k-points, spin-polarised) and 14 s (168 k-points) on 4 vCPUs.", "r²SCAN relaxation (20 atoms, 45 k-points, 5 steps): 14 s on 4 vCPUs (AMD EPYC).", "r²SCAN single point with band energies, 2 runs (20 atoms, 45 k-points): 7 s (bands at 6 k-points) and 42 s (bands at 105 k-points) on 4 vCPUs.", "Together these used 6.0 vCPU-minutes."]}}